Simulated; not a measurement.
{"formula": "Ca2NiPd3As4", "space_group": "P-4m2", "property": "relaxed structure and formation energy", "method": {"name": "r²SCAN", "program": "dft", "known_error": "On compounds other than oxides and halides in our tests, it missed measured formation enthalpies by 0.06 eV per atom and volumes by 1.6% on average. Its competing phases and elements may have used any of our builds. Put on one zero, their energies agreed within 0.13 meV per atom in nine of ten, but about one magnetic run in fifty ended in another state."}, "notes": ["A learned potential took the relaxation's first steps, and DFT finished it. No distortion of lower symmetry was looked for, except any that an order of spins or orbitals brings, so the crystal may be unstable against one.", "The hull is built from a list of measured and predicted phases of these elements, in the same method. Most of those were relaxed by a learned potential and then loosely by DFT, which in a few left the potential's cell as it was.", "In our tests the cohesive energies of 22 transition metals missed by 0.4 eV per atom on average, and a compound carries its elements' errors in proportion.", "The states at the Fermi level are averaged over about 0.1 eV.", "A label such as Pd1 counts that element's sites, in the structure's order.", "Our list of phases has no other structure of this formula, so none was compared."], "values": {"formation_energy_eV_per_atom": -0.728, "energy_above_hull_meV_per_atom": 66, "cohesive_energy_eV_per_atom": 3.99, "band_gap_eV": 0.0, "states_at_fermi_level_per_eV_per_atom": 0.45, "unenhanced_sommerfeld_coefficient_mJ_per_K2_per_mol_of_atoms": 1.07, "density_g_per_cm3": 6.8, "volume_Å3_per_atom": 18.51, "magnetic_order": "none", "dimensions_of_bonding": 3, "is_polar": false, "nearest_neighbours_Å": {"Pd–As": 2.45, "Ni–As": 2.49, "Ca–As": 3.24}, "neighbours": {"Ca": "8 As (4 at 3.24 and 4 at 3.37 Å), 6 Pd (4 at 3.26 and 2 at 3.27 Å) and 2 Ni at 3.27 Å [1 more As at 3.75 Å]", "Ni": "4 As at 2.49 Å and 4 Pd at 3.01 Å [NiAs₄ tetrahedron, angles 105 to 118°]", "Pd1": "4 As at 2.49 Å and 4 Ni at 3.01 Å [PdAs₄ tetrahedron, angles 105 to 118°]", "Pd2": "5 As (1 at 2.45 and 4 at 2.53 Å)", "As1 and As2": "4 Pd at 2.53 Å, 4 As at 3.01 Å and 4 Ca at 3.37 Å", "As3": "3 Pd (1 at 2.45 and 2 at 2.49 Å), 2 Ni at 2.49 Å and 4 Ca at 3.24 Å"}, "lowest_mixture_of_other_formulas": [{"formula": "Ca3Pd4As4", "space_group": "Pmmm", "share_of_atoms": 0.66, "formation_energy_eV_per_atom": -0.964, "structure_is_by_analogy": true}, {"formula": "CaPd3As2", "space_group": "C2/m", "share_of_atoms": 0.12, "formation_energy_eV_per_atom": -0.775, "structure_is_from": "Alexandria"}, {"formula": "NiAs2", "space_group": "Pnnm", "share_of_atoms": 0.111, "formation_energy_eV_per_atom": -0.28, "structure_is_from": "the Materials Project"}, {"formula": "Ni11As8", "space_group": "P4_12_12", "share_of_atoms": 0.109, "formation_energy_eV_per_atom": -0.309, "structure_is_from": "the Materials Project"}], "energy_above_that_mixture_meV_per_atom": 66}, "structure": {"cell": {"a": 4.263, "c": 10.185}, "sites": [["Ca", "2g", 0, 0.5, 0.2431], ["Ni", "1a", 0, 0, 0], ["Pd", "1b", 0.5, 0.5, 0], ["Pd", "2g", 0, 0.5, 0.6342], ["As", "1c", 0.5, 0.5, 0.5], ["As", "1d", 0, 0, 0.5], ["As", "2g", 0, 0.5, 0.8745]], "relaxed_in": "r²SCAN", "before_relaxation": {"source": "a calculated one from the Alexandria database", "space_group": "P-4m2", "cell": {"a": 4.241, "c": 10.544}, "sites": [["Ca", "2g", 0, 0.5, 0.2391], ["Ni", "1a", 0, 0, 0], ["Pd", "1b", 0.5, 0.5, 0], ["Pd", "2g", 0, 0.5, 0.6388], ["As", "1c", 0.5, 0.5, 0.5], ["As", "1d", 0, 0, 0.5], ["As", "2g", 0, 0.5, 0.8729]]}}, "notes_on_the_results": {"notes": ["Through its 8 As, Ca shares faces with 4 Ca and 5 Pd, edges with 4 Ca, 2 Ni and 2 Pd, and corners with 4 Ca, 4 Ni and 8 Pd. Through its 4 As, Ni shares edges with 4 Ca and 4 Pd, and corners with 8 Ca, 4 Ni (Ni–As–Ni 118°) and 4 Pd. Through its 4 As, Pd1 shares edges with 4 Ca and 4 Ni, and corners with 8 Ca and 8 Pd (Pd–As–Pd 118 to 121°). Through its 5 As, Pd2 shares faces with 5 Ca, edges with 4 Pd, and corners with 4 Ca, 2 Ni and 6 Pd (Pd–As–Pd 115 to 121°).", "The formation energy is relative to fcc Ca, ferromagnetic fcc Ni, fcc Pd (ferromagnetic in r²SCAN, unlike the real metal; the moments lower that metal by about 10 meV per Pd atom) and black As (not its usual form).", "No lower state came from starting with parallel or opposed spins."]}, "run_times": {"relaxation_and_ground_state": ["The learned potential PET-OMat, first guess at the structure, which DFT may not use (10 atoms): 8 s on 4 vCPUs (Intel Xeon).", "r²SCAN single point, 9 runs (10 atoms): from 12 s (192 k-points, light settings) to 30 s (486 k-points) on 4 vCPUs (AMD EPYC), summing to 2.8 min.", "r²SCAN single point, 3 runs (20 atoms, spin-polarised, light settings): from 20 s (98 k-points) to 32 s (128 k-points) on 16 vCPUs (AMD EPYC), summing to 73 s.", "r²SCAN relaxation (10 atoms, 196 k-points, 5 steps): 34 s on 4 vCPUs (AMD EPYC).", "r²SCAN single point with band energies (10 atoms, 256 k-points, bands at 126 k-points): 17 s on 16 vCPUs (AMD EPYC).", "Together these used 38 vCPU-minutes."]}}